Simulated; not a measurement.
{"formula": "FeNiRhCu", "space_group": "F-43m", "property": "Bader charges", "method": {"name": "r²SCAN, with Bader's analysis of the density", "program": "our DFT code", "known_error": "In our tests on over 100 crystals, our DFT code's and VASP's mean charges of an element differed by 0.01 e in the median, and by about 0.3 e at most, in perchlorates, where our DFT code's match a calculation with all the electrons."}, "notes": ["A Bader charge is not an oxidation state: in a salt it's usually smaller, and in an alloy it also counts how the atoms share the space.", "Our own script averages the atoms' charges, and gives any maximum of the density on a bond between two like atoms of a non-metal or metalloid to those atoms.", "Electrons between the atoms, as in an electride, count as an atom's unless the density has a maximum there.", "The remaining notes are on the crystal's structure and ground state.", "r²SCAN puts the magnetic metals Cr, Fe and Co too low in energy beside many of their compounds, so one that has been made can seem unstable, most of all where that element is among its competing phases.", "r²SCAN can give a metal moments that are too large, or that the real one lacks, and can choose the wrong order."], "values": {"mean_charges_e": {"Fe": 0.61, "Ni": -0.08, "Rh": -0.59, "Cu": 0.06}, "mean_basin_volumes_Å3": {"Fe": 10.3, "Ni": 11.7, "Rh": 15.8, "Cu": 10.8}}, "structure": {"cell": {"a": 5.791}, "sites": [["Fe", "4a", 0, 0, 0], ["Ni", "4c", 0.25, 0.25, 0.25], ["Rh", "4d", 0.75, 0.75, 0.75], ["Cu", "4b", 0.5, 0.5, 0.5]], "relaxed_in": "r²SCAN", "starting_structure": "a calculated one from the Alexandria database"}, "ground_state": {"method": "r²SCAN", "program": "our DFT code", "energy_above_hull_meV_per_atom": 61, "magnetic_order": "ferromagnetic"}, "run_times": {"this_property": ["Our DFT code, r²SCAN single point with Bader charges (4 atoms, 16×16×16 k-mesh, spin-polarised): 62 s on 4 vCPUs (AMD EPYC)."]}}